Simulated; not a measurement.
{"formula": "HfTiO4", "space_group": "I-4m2", "property": "point defect", "of": {"defect": "Hf vacancy"}, "method": {"name": "HSE06 supercell at one k-point, with the atoms held where r²SCAN left them after a search in PBEsol, and corrected for its size", "program": "VASP 6.6.1, with our DFT code for the band gap and the permittivities, and pydefect 0.10.1 for the correction"}, "notes": ["Charges from +2 to −4 were calculated, in a supercell of 54 atoms whose images lie 9.7 Å apart. There, at one mean-value k-point, away from Γ, VASP relaxed 54 defect structures with PBEsol, and then, with r²SCAN, the best at each charge that the defect held. A relaxation stops, often at its first step in the second functional, once it is predicted to gain under 4 meV more in the first or 8 meV in the second, and that gain is counted. One that runs out of steps may have up to 50 meV left. The size correction (after Kumagai and Oba) uses a static permittivity taken as 16 to over 200 by axis. In our DFT code's perturbation theory with r²SCAN a polar vibration is imaginary, at 131i cm⁻¹, so the crystal has no static permittivity of its own, and that vibration is taken as real and very soft.", "At a charge of −2 or above, the vacancy's holes can bond the anions around it in many ways. So further starting structures brought those anions together, or moved one towards the empty site. The most promising new structures, if any, were also relaxed in r²SCAN, and count where it finds them clearly lower. A still lower one isn't ruled out.", "Each charge's spin was chosen at a k-point that splits degenerate levels, and in PBEsol unless another came close there, so a higher one may be the true one. Only the nearest neighbours are listed, so longer bonds may be left out.", "In such a compound of Ti, HSE06's gap may be too wide as well as too narrow, and the levels' depths err with it.", "The remaining notes are on the crystal's structure and ground state.", "The gap in r²SCAN is typically 20 to 30% too narrow, by our tests."], "caution": "Some of these results are doubtful; see the notes after them.", "values": {"host_band_gap_eV": 3.77, "stable_charges": [2, 1, -4], "further_charges_may_be_stable": true, "transition_levels": [{"charges": "+2/+1", "above_valence_band_eV": 0.94, "below_conduction_band_eV": 2.82}, {"charges": "+1/-4", "above_valence_band_eV": 1.37, "below_conduction_band_eV": 2.4}]}, "structure": {"cell": {"a": 3.889, "c": 10.081}, "sites": [["Hf", "2a", 0, 0, 0], ["Ti", "2c", 0, 0.5, 0.25], ["O", "4e", 0, 0, 0.2131], ["O", "4f", 0, 0.5, 0.0546]], "relaxed_in": "r²SCAN", "starting_structure": "a calculated one from the Open Quantum Materials Database"}, "ground_state": {"method": "r²SCAN", "program": "our DFT code", "energy_above_hull_meV_per_atom": 46, "magnetic_order": "none"}, "notes_on_the_results": {"notes": ["By its imaginary polar vibration the perfect crystal would distort at 0 K, and these numbers are for the undistorted form.", "VASP then ran HSE06 on eight of the defect's structures and on the perfect cell, with the atoms held. Those are the states that were stable in r²SCAN or might become so, and the hybrid hasn't tested any other charge. The valence-band top is the perfect cell's highest level, moved by r²SCAN's step from its k-point to the true top, and the gap of 3.8 eV is HSE06's by our DFT code. These values leave out spin–orbit coupling, which hardly changes the ground state's gap.", "As the Fermi level rises through the gap, the defect's charge goes from +2 to +1, then −4. (+2/+1) lies 0.94 eV above the valence-band top and 2.82 eV below the conduction-band bottom. (+1/−4) lies 1.37 eV above the valence-band top and 2.40 eV below the conduction-band bottom. It takes more than one electron at once (negative U), and there the charge 0 lies 0.09 eV higher, −1 lies 0.38 eV higher, −2 lies 0.62 eV higher and −3 lies 0.61 eV higher.", "Counting from the valence-band top, the study from r²SCAN's energies, in the same gap, has (+2/+1) at 0.81 eV; (+1/−4) at 1.17 eV.", "At a charge of −4, its 6 nearest O (at first 2.02 to 2.15 Å away) move by up to 0.5 Å outwards. At a charge of +1, with one unpaired electron and 76% of the atoms' spin on two O, one O atom nearby moves 2.2 Å, into the empty site, and then has 2 O at 1.36 Å, while one other O atom moves 1.5 Å towards the site. At a charge of +2, with two unpaired electrons and 91% of the atoms' spin on four O, one O atom nearby moves 1.2 Å, and then has 1 O at 1.32 Å, while one other O atom moves 1.2 Å, and 4 atoms have between them formed 2 O–O bonds of 1.32 Å.", "At a charge of 0, HSE06 leaves a force of 1.8 eV/Å, net of any in the perfect cell, on an atom of a localised state that misses being stable by 0.09 eV, so that state might gain up to some tenths of an eV by relaxing.", "The remaining notes are on the crystal's structure and ground state.", "Another structure of this formula, one from the Materials Project in space group P1, lies 17 meV per atom below the crystal."], "on_the_method": {"known_error": "This sort of defect wasn't checked systematically, but donors' levels deeper than 0.1 eV were 0.3 eV from measured ones on average, and anion vacancies' 0.5 eV."}}, "run_times": {"this_property": ["Our DFT code, r²SCAN single point (6 atoms, 147 k-points): 5 s on 4 vCPUs (AMD EPYC).", "Our DFT code, HSE06 single point with band energies (6 atoms, 147 k-points, bands at 4 k-points): 56 s on 16 vCPUs (AMD EPYC).", "Our DFT code, r²SCAN single point with band energies (6 atoms, 243 k-points, bands at 4 k-points): 6 s on 4 vCPUs (AMD EPYC).", "Our DFT code, r²SCAN DFPT Γ-point phonons, permittivity and Born charges with their ground state (6 atoms, 200 k-points, further k-points of its own for the field's response): 29 s on 4 vCPUs (AMD EPYC).", "pydefect, finite-size charge corrections, 62 runs: 2 to 5 s each on 4 vCPUs, summing to 2.6 min.", "Its runs, timed or not, include those on the perfect crystal, and the semilocal search for the defect's structures."]}}